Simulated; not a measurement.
{"material": "β-Al₁.₂₅In₀.₂₅Ga₀.₅O₃/β-AlIn₀.₂₅Ga₀.₇₅O₃ on β-AlIn₀.₂₅Ga₀.₇₅O₃(−201)", "family": "junctions of β-Ga₂O₃'s alloys", "design": {"substrate": "beta-AlIn0.25Ga0.75O3", "face": "-201", "first": "beta-Al1.25In0.25Ga0.5O3", "second": "beta-AlIn0.25Ga0.75O3"}, "junction": "β-Al₁.₂₅In₀.₂₅Ga₀.₅O₃/β-AlIn₀.₂₅Ga₀.₇₅O₃ on β-AlIn₀.₂₅Ga₀.₇₅O₃(−201)", "structure": "β-gallia", "substrate": "β-AlIn₀.₂₅Ga₀.₇₅O₃", "face": "(−201)", "method": {"program": "dft", "version": "0.2.0 for most permittivities and relaxations of superlattices", "settings": "PAW at 520 eV. Each layer is relaxed in r²SCAN as a strained bulk crystal. Its band edges are those of a dielectric-dependent hybrid, which is PBE0 with its share of exact exchange set once to the inverse of the layer's electronic permittivity in r²SCAN. r²SCAN adds the shifts from a finer k-mesh and from spin–orbit coupling. The potentials at the atoms of an r²SCAN superlattice line up the two layers, whose middles are held while the interfaces relax, and the barriers are the mean of its two interfaces'."}, "check_against_measurements": {"summary": "The barrier for electrons was compared with 10 measured junctions of β-(Al,Ga)₂O₃ on β-Ga₂O₃ (Bhuiyan et al., 2020, 2021 and 2023; Wakabayashi et al., 2018), each a valence offset from photoemission plus measured gaps, with up to 52% Al, which was rounded to eighths. Its mean error was 0.07 eV in a value and 0.12 eV in a change between two junctions, but nine of the ten come from one laboratory and are uncertain by 0.15 to 0.2 eV, and four are on (100), which isn't offered here since its calculated value depends by up to 0.2 eV on where the alloy's cell is cut. The barrier for holes, on which the type of alignment rests, failed its check, and the face's effect, alloys with In or more Al, other substrates and the gaps are unchecked.", "properties": {"barrier for electrons": {"bar": "met", "least_change_taken_as_resolved": "0.2 eV"}}, "failed": {"barrier for holes": "an error in a change of 0.133 eV, against a bar of 0.06 and 0.125 for predicting no change"}}, "warnings": "An alloy is one small ordered cell, the interfaces are undoped, and the atoms don't vibrate. Whether a layer could be grown, or would relax its strain, separate or take another structure, is untested.", "definitions": "The barrier for electrons is the second layer's conduction edge less the first's, and that for holes is the first's valence edge less the second's. Of the four methods, the last is the result, and the only one that the check against measurements speaks of. The substrate only sets the lattice in the plane. Strain is positive under tension, against a lattice that in an alloy is interpolated linearly between calculated ones.", "barriers_from_the_first_layer_into_the_second_eV": {"r²SCAN": {"electrons": -0.121, "holes": -0.021}, "HSE06": {"electrons": -0.106, "holes": -0.026}, "dielectric-dependent hybrid": {"electrons": -0.133, "holes": -0.08}, "that hybrid with spin–orbit coupling": {"electrons": -0.133, "holes": -0.08}}, "calculated_alignment": "between straddling and staggered, as one barrier is under 0.1 eV", "layers": [{"material": "β-Al₁.₂₅In₀.₂₅Ga₀.₅O₃", "is_an_ordered_model_of_an_alloy": true, "strains_along_the_cell_vectors_in_the_plane_percent": [0.47, 0.53], "principal_strains_in_the_plane_percent": [0.47, 0.53], "strain_along_the_growth_percent": -0.36, "mean_bonds_A": {"In–O": 2.13, "Al–O": 1.955, "Al–O in tetrahedra": 1.784, "Ga–O in tetrahedra": 1.839}, "electronic_permittivity_r2scan": 3.31, "share_of_exact_exchange": 0.302, "orbitals_of_the_edges_r2scan": {"valence": {"O 2p": 0.978, "Al 3p": 0.013}, "conduction": {"O 2s": 0.278, "O 2p": 0.114, "In 5s": 0.178, "In 5p": 0.006, "Al 3s": 0.155, "Al 3p": 0.015, "Ga 4s": 0.25}}, "gap_eV": {"r²SCAN": 3.615, "HSE06": 4.711, "dielectric-dependent hybrid": 5.982, "that hybrid with spin–orbit coupling": 5.983}, "structure_before_relaxing_A": {"symbols": ["O", "O", "O", "O", "O", "O", "O", "O", "O", "O", "O", "O", "In", "Al", "Al", "Al", "Al", "Ga", "Al", "Ga"], "cell": [[14.720552, 0.0, 0.0], [0.0, 3.021, 0.0], [3.381866, 0.0, 4.620275]], "positions": [[3.28052, 0.0, 1.0026], [10.640796, 1.5105, 1.0026], [13.035671, 0.0, 1.01646], [5.675395, 1.5105, 1.01646], [8.197588, 0.0, 1.224373], [15.557864, 1.5105, 1.224373], [9.90483, 0.0, 3.395902], [2.544554, 1.5105, 3.395902], [5.066746, 0.0, 3.603814], [12.427022, 1.5105, 3.603814], [14.821897, 0.0, 3.617675], [7.461621, 1.5105, 3.617675], [5.025279, 0.0, 0.027722], [12.385555, 1.5105, 0.027722], [13.077139, 0.0, 4.592553], [5.716863, 1.5105, 4.592553], [14.697721, 0.0, 1.778806], [7.337445, 1.5105, 1.778806], [3.404697, 0.0, 2.841469], [10.764973, 1.5105, 2.841469]]}, "structure_after_relaxing_A": {"symbols": ["O", "O", "O", "O", "O", "O", "O", "O", "O", "O", "O", "O", "In", "Al", "Al", "Al", "Al", "Ga", "Al", "Ga"], "cell": [[14.720552, 0.0, 0.0], [0.0, 3.021, 0.0], [3.437389, 0.0, 4.617549]], "positions": [[3.072542, -0.0, 1.087414], [10.769565, 1.5105, 0.923647], [13.087598, 0.0, 0.946589], [5.767176, 1.5105, 1.179549], [8.387853, 0.0, 1.190842], [15.444415, 1.5105, 1.254559], [10.125001, 0.0, 3.338532], [2.54362, 1.5105, 3.392052], [4.883294, -0.0, 3.718049], [12.607235, 1.5105, 3.640515], [14.891446, 0.0, 3.569962], [7.282035, 1.5105, 3.58746], [4.984601, -0.0, 0.008974], [12.422214, 1.5105, -0.034801], [13.267483, 0.0, 4.582674], [5.572647, 1.5105, 4.636498], [14.672737, -0.0, 1.765137], [7.480514, 1.5105, 1.734268], [3.317704, -0.0, 2.879002], [10.999732, 1.5105, 2.774567]]}}, {"material": "β-AlIn₀.₂₅Ga₀.₇₅O₃", "is_an_ordered_model_of_an_alloy": true, "strains_along_the_cell_vectors_in_the_plane_percent": [0.0, 0.0], "principal_strains_in_the_plane_percent": [-0.0, 0.0], "strain_along_the_growth_percent": 0.07, "mean_bonds_A": {"In–O": 2.129, "Al–O": 1.951, "Al–O in tetrahedra": 1.795, "Ga–O in tetrahedra": 1.839}, "electronic_permittivity_r2scan": 3.4, "share_of_exact_exchange": 0.294, "orbitals_of_the_edges_r2scan": {"valence": {"O 2p": 0.98, "Al 3p": 0.007}, "conduction": {"O 2s": 0.286, "O 2p": 0.091, "In 5s": 0.166, "Al 3s": 0.137, "Al 3p": 0.008, "Ga 4s": 0.296, "Ga 4p": 0.012}}, "gap_eV": {"r²SCAN": 3.473, "HSE06": 4.58, "dielectric-dependent hybrid": 5.769, "that hybrid with spin–orbit coupling": 5.769}, "structure_before_relaxing_A": {"symbols": ["O", "O", "O", "O", "O", "O", "O", "O", "O", "O", "O", "O", "In", "Al", "Al", "Al", "Al", "Ga", "Ga", "Ga"], "cell": [[14.720552, 0.0, 0.0], [0.0, 3.021, 0.0], [3.4063, 0.0, 4.653538]], "positions": [[3.285822, 0.0, 1.009818], [10.646098, 1.5105, 1.009818], [13.041047, 0.0, 1.023778], [5.680771, 1.5105, 1.023778], [8.204063, 0.0, 1.233187], [15.564339, 1.5105, 1.233187], [9.922788, 0.0, 3.42035], [2.562512, 1.5105, 3.42035], [5.085805, 0.0, 3.629759], [12.446081, 1.5105, 3.629759], [14.841029, 0.0, 3.64372], [7.480753, 1.5105, 3.64372], [5.025425, 0.0, 0.027921], [12.385701, 1.5105, 0.027921], [13.101426, 0.0, 4.625616], [5.74115, 1.5105, 4.625616], [14.707127, 0.0, 1.791612], [7.346852, 1.5105, 1.791612], [3.419724, 0.0, 2.861926], [10.78, 1.5105, 2.861926]]}, "structure_after_relaxing_A": {"symbols": ["O", "O", "O", "O", "O", "O", "O", "O", "O", "O", "O", "O", "In", "Al", "Al", "Al", "Al", "Ga", "Ga", "Ga"], "cell": [[14.720552, 0.0, 0.0], [0.0, 3.021, 0.0], [3.448173, 0.0, 4.656591]], "positions": [[3.083773, 0.0, 1.041761], [10.750941, 1.5105, 0.931721], [13.069028, 0.0, 0.981753], [5.761605, 1.5105, 1.189765], [8.374576, 0.0, 1.193843], [15.446603, 1.5105, 1.262656], [10.140069, 0.0, 3.344951], [2.496832, 1.5105, 3.457069], [4.967331, 0.0, 3.76311], [12.601926, 1.5105, 3.678362], [14.878855, 0.0, 3.60788], [7.322133, 1.5105, 3.608914], [5.01399, 0.0, -0.01356], [12.395027, 1.5105, -0.010257], [13.257564, 0.0, 4.618507], [5.610166, 1.5105, 4.691031], [14.668768, 0.0, 1.793703], [7.47698, 1.5105, 1.754847], [3.357873, 0.0, 2.889925], [11.013206, 1.5105, 2.779929]]}}], "superlattice": {"thicknesses_A": {"β-Al₁.₂₅In₀.₂₅Ga₀.₅O₃": 13.9, "β-AlIn₀.₂₅Ga₀.₇₅O₃": 14.0}, "atoms_held": [1, 4, 7, 10, 13, 16, 19, 22, 25, 28, 31, 34, 37, 40, 43, 46, 49, 52, 55, 58, 61, 64, 67, 70, 73, 76, 79, 82, 85, 88, 91, 94, 97, 100, 103, 106, 109, 112, 115, 118], "structure_before_relaxing_A": {"symbols": ["O", "O", "O", "O", "O", "O", "O", "O", "O", "O", "O", "O", "O", "O", "O", "O", "O", "O", "O", "O", "O", "O", "O", "O", "O", "O", "O", "O", "O", "O", "O", "O", "O", "O", "O", "O", "In", "In", "In", "Al", "Al", "Al", "Al", "Al", "Al", "Al", "Al", "Al", "Al", "Al", "Al", "Ga", "Ga", "Ga", "Al", "Al", "Al", "Ga", "Ga", "Ga", "O", "O", "O", "O", "O", "O", "O", "O", "O", "O", "O", "O", "O", "O", "O", "O", "O", "O", "O", "O", "O", "O", "O", "O", "O", "O", "O", "O", "O", "O", "O", "O", "O", "O", "O", "O", "In", "In", "In", "Al", "Al", "Al", "Al", "Al", "Al", "Al", "Al", "Al", "Al", "Al", "Al", "Ga", "Ga", "Ga", "Ga", "Ga", "Ga", "Ga", "Ga", "Ga"], "cell": [[14.720552, 0.0, 0.0], [0.0, 3.021, 0.0], [5.936134, 0.0, 27.82242]], "positions": [[3.072542, 0.0, 1.087414], [6.509931, 0.0, 5.704963], [9.94732, 0.0, 10.322512], [10.769565, 1.5105, 0.923647], [14.206954, 1.5105, 5.541196], [2.923791, 1.5105, 10.158745], [13.087598, 0.0, 0.946589], [1.804435, 0.0, 5.564138], [5.241824, 0.0, 10.181687], [5.767176, 1.5105, 1.179549], [9.204565, 1.5105, 5.797098], [12.641954, 1.5105, 10.414647], [8.387853, 0.0, 1.190842], [11.825242, 0.0, 5.808391], [15.262631, 0.0, 10.42594], [0.723863, 1.5105, 1.254559], [4.161252, 1.5105, 5.872108], [7.598641, 1.5105, 10.489657], [10.125001, 0.0, 3.338532], [13.56239, 0.0, 7.956081], [16.999779, 0.0, 12.57363], [2.54362, 1.5105, 3.392052], [5.981009, 1.5105, 8.009601], [9.418398, 1.5105, 12.62715], [4.883294, 0.0, 3.718049], [8.320683, 0.0, 8.335598], [11.758072, 0.0, 12.953147], [12.607235, 1.5105, 3.640515], [16.044624, 1.5105, 8.258064], [4.761461, 1.5105, 12.875613], [14.891446, 0.0, 3.569962], [3.608283, 0.0, 8.187511], [7.045672, 0.0, 12.80506], [7.282035, 1.5105, 3.58746], [10.719424, 1.5105, 8.205009], [14.156813, 1.5105, 12.822558], [4.984601, 0.0, 0.008974], [8.42199, 0.0, 4.626523], [11.859379, 0.0, 9.244072], [18.358348, 1.5105, 27.787619], [1.139051, 1.5105, 4.582748], [4.57644, 1.5105, 9.200297], [13.267483, 0.0, 4.582674], [1.98432, 0.0, 9.200223], [5.421709, 0.0, 13.817772], [5.572647, 1.5105, 4.636498], [9.010036, 1.5105, 9.254047], [12.447425, 1.5105, 13.871596], [14.672737, 0.0, 1.765137], [3.389574, 0.0, 6.382686], [6.826963, 0.0, 11.000235], [7.480514, 1.5105, 1.734268], [10.917903, 1.5105, 6.351817], [14.355292, 1.5105, 10.969366], [3.317704, 0.0, 2.879002], [6.755093, 0.0, 7.496551], [10.192482, 0.0, 12.1141], [10.999732, 1.5105, 2.774567], [14.437121, 1.5105, 7.392116], [3.153958, 1.5105, 12.009665], [13.39594, 0.0, 14.894408], [16.844113, 0.0, 19.550999], [5.571734, 0.0, 24.20759], [6.342556, 1.5105, 14.784368], [9.790729, 1.5105, 19.440959], [13.238902, 1.5105, 24.09755], [8.660643, 0.0, 14.8344], [12.108816, 0.0, 19.490991], [15.556989, 0.0, 24.147582], [16.073772, 1.5105, 15.042412], [4.801393, 1.5105, 19.699003], [8.249566, 1.5105, 24.355594], [3.966191, 0.0, 15.04649], [7.414364, 0.0, 19.703081], [10.862537, 0.0, 24.359672], [11.038218, 1.5105, 15.115303], [14.486391, 1.5105, 19.771894], [17.934564, 1.5105, 24.428485], [5.731684, 0.0, 17.197598], [9.179857, 0.0, 21.854189], [12.62803, 0.0, 26.51078], [12.808999, 1.5105, 17.309716], [16.257172, 1.5105, 21.966307], [19.705345, 1.5105, 26.622898], [15.279498, 0.0, 17.615757], [18.727671, 0.0, 22.272348], [7.455292, 0.0, 26.928939], [8.193541, 1.5105, 17.531009], [11.641714, 1.5105, 22.1876], [15.089887, 1.5105, 26.844191], [10.47047, 0.0, 17.460527], [13.918643, 0.0, 22.117118], [17.366816, 0.0, 26.773709], [17.6343, 1.5105, 17.461561], [6.361921, 1.5105, 22.118152], [9.810094, 1.5105, 26.774743], [15.326157, 0.0, 13.839087], [4.053778, 0.0, 18.495678], [7.501951, 0.0, 23.152269], [7.986642, 1.5105, 13.84239], [11.434815, 1.5105, 18.498981], [14.882988, 1.5105, 23.155572], [8.849179, 0.0, 18.471154], [12.297352, 0.0, 23.127745], [15.745525, 0.0, 27.784336], [15.922333, 1.5105, 18.543678], [19.370506, 1.5105, 23.200269], [2.161993, 1.5105, 0.03444], [10.260383, 0.0, 15.64635], [13.708556, 0.0, 20.302941], [17.156729, 0.0, 24.959532], [17.789147, 1.5105, 15.607494], [6.516768, 1.5105, 20.264085], [9.964941, 1.5105, 24.920676], [13.67004, 0.0, 16.742572], [17.118213, 0.0, 21.399163], [5.845834, 0.0, 26.055754], [6.604821, 1.5105, 16.632576], [10.052994, 1.5105, 21.289167], [13.501167, 1.5105, 25.945758]]}, "structure_after_relaxing_A": {"symbols": ["O", "O", "O", "O", "O", "O", "O", "O", "O", "O", "O", "O", "O", "O", "O", "O", "O", "O", "O", "O", "O", "O", "O", "O", "O", "O", "O", "O", "O", "O", "O", "O", "O", "O", "O", "O", "In", "In", "In", "Al", "Al", "Al", "Al", "Al", "Al", "Al", "Al", "Al", "Al", "Al", "Al", "Ga", "Ga", "Ga", "Al", "Al", "Al", "Ga", "Ga", "Ga", "O", "O", "O", "O", "O", "O", "O", "O", "O", "O", "O", "O", "O", "O", "O", "O", "O", "O", "O", "O", "O", "O", "O", "O", "O", "O", "O", "O", "O", "O", "O", "O", "O", "O", "O", "O", "In", "In", "In", "Al", "Al", "Al", "Al", "Al", "Al", "Al", "Al", "Al", "Al", "Al", "Al", "Ga", "Ga", "Ga", "Ga", "Ga", "Ga", "Ga", "Ga", "Ga"], "cell": [[14.720552, 0.0, 0.0], [0.0, 3.021, 0.0], [5.936134, 0.0, 27.82242]], "positions": [[3.092492, 0.0, 1.099174], [6.509931, 0.0, 5.704963], [9.94419, 0.0, 10.322537], [10.747162, 1.5105, 0.917847], [14.206954, 1.5105, 5.541196], [2.92639, 1.5105, 10.159503], [13.061757, 0.0, 0.958053], [1.804435, 0.0, 5.564138], [5.242817, 0.0, 10.185783], [5.769969, 1.5105, 1.177934], [9.204565, 1.5105, 5.797098], [12.644361, 1.5105, 10.410102], [8.379539, 0.0, 1.186406], [11.825242, 0.0, 5.808391], [15.267407, 0.0, 10.422062], [0.718379, 1.5105, 1.245385], [4.161252, 1.5105, 5.872108], [7.598368, 1.5105, 10.494798], [10.122263, 0.0, 3.3351], [13.56239, 0.0, 7.956081], [17.011536, 0.0, 12.572687], [2.545346, 1.5105, 3.392886], [5.981009, 1.5105, 8.009601], [9.413573, 1.5105, 12.634901], [4.888702, 0.0, 3.723108], [8.320683, 0.0, 8.335598], [11.74905, 0.0, 12.940421], [12.602895, 1.5105, 3.640537], [16.044624, 1.5105, 8.258064], [4.769032, 1.5105, 12.88381], [14.889682, 0.0, 3.565873], [3.608283, 0.0, 8.187511], [7.050191, 0.0, 12.817715], [7.282492, 1.5105, 3.588877], [10.719424, 1.5105, 8.205009], [14.16547, 1.5105, 12.808872], [5.004994, 0.0, -0.002281], [8.42199, 0.0, 4.626523], [11.858513, 0.0, 9.244068], [18.325854, 1.5105, 27.793813], [1.139051, 1.5105, 4.582748], [4.577889, 1.5105, 9.201932], [13.265358, 0.0, 4.580323], [1.98432, 0.0, 9.200223], [5.42359, 0.0, 13.83079], [5.576894, 1.5105, 4.641069], [9.010036, 1.5105, 9.254047], [12.437851, 1.5105, 13.855719], [14.658676, 0.0, 1.75936], [3.389574, 0.0, 6.382686], [6.827256, 0.0, 11.010604], [7.48108, 1.5105, 1.736056], [10.917903, 1.5105, 6.351817], [14.358831, 1.5105, 10.960163], [3.32503, 0.0, 2.889532], [6.755093, 0.0, 7.496551], [10.180666, 0.0, 12.11348], [10.996836, 1.5105, 2.768362], [14.437121, 1.5105, 7.392116], [3.16637, 1.5105, 12.009166], [13.375471, 0.0, 14.881187], [16.844113, 0.0, 19.550999], [5.574828, 0.0, 24.208123], [6.365313, 1.5105, 14.789778], [9.790729, 1.5105, 19.440959], [13.235797, 1.5105, 24.09654], [8.686336, 0.0, 14.822021], [12.108816, 0.0, 19.490991], [15.55486, 0.0, 24.14342], [16.071505, 1.5105, 15.044134], [4.801393, 1.5105, 19.699003], [8.246815, 1.5105, 24.360789], [3.975574, 0.0, 15.051683], [7.414364, 0.0, 19.703081], [10.858059, 0.0, 24.364369], [11.043481, 1.5105, 15.124199], [14.486391, 1.5105, 19.771894], [17.933637, 1.5105, 24.422338], [5.735232, 0.0, 17.201299], [9.179857, 0.0, 21.854189], [12.617911, 0.0, 26.511538], [12.80858, 1.5105, 17.309554], [16.257172, 1.5105, 21.966307], [19.710211, 1.5105, 26.613128], [15.273513, 0.0, 17.611056], [18.727671, 0.0, 22.272348], [7.465916, 0.0, 26.943047], [8.198608, 1.5105, 17.530611], [11.641714, 1.5105, 22.1876], [15.083279, 1.5105, 26.836014], [10.472614, 0.0, 17.464573], [13.918643, 0.0, 22.117118], [17.362986, 0.0, 26.760691], [17.634288, 1.5105, 17.460153], [6.361921, 1.5105, 22.118152], [9.803392, 1.5105, 26.788323], [15.307301, 0.0, 13.848848], [4.053778, 0.0, 18.495678], [7.502496, 0.0, 23.152583], [8.019818, 1.5105, 13.835296], [11.434815, 1.5105, 18.498981], [14.881292, 1.5105, 23.153602], [8.851558, 0.0, 18.473448], [12.297352, 0.0, 23.127745], [15.744477, 0.0, 27.771269], [15.917913, 1.5105, 18.539309], [19.370506, 1.5105, 23.200269], [2.172512, 1.5105, 0.052317], [10.273648, 0.0, 15.652009], [13.708556, 0.0, 20.302941], [17.155495, 0.0, 24.948869], [17.789261, 1.5105, 15.605824], [6.516768, 1.5105, 20.264085], [9.961425, 1.5105, 24.929688], [13.662592, 0.0, 16.730385], [17.118213, 0.0, 21.399163], [5.859983, 0.0, 26.057284], [6.608191, 1.5105, 16.638181], [10.052994, 1.5105, 21.289167], [13.490011, 1.5105, 25.94552]]}}, "run_times": ["r²SCAN relaxation of a strained layer in the DFT code, 2 runs (20 atoms): 30 to 53 s each on 16 vCPUs (AMD EPYC, Intel Xeon).", "r²SCAN bands and permittivity of a strained layer in the DFT code, 2 runs (20 atoms): 45 to 69 s each on 16 vCPUs (AMD EPYC, Intel Xeon).", "r²SCAN, HSE06, dielectric-dependent hybrid and spin–orbit levels of a strained layer in the DFT code, 2 runs (20 atoms): 43 to 49 s each on 16 vCPUs (AMD EPYC, Intel Xeon).", "r²SCAN relaxation of the superlattice (120 atoms): 63 s on 16 vCPUs (AMD EPYC)."]}